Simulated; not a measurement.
{"formula": "Sr2Ca3Si4", "space_group": "P2_1/c", "property": "Bader charges", "method": {"name": "r²SCAN, with Bader's analysis of the density", "program": "our DFT code", "known_error": "In our tests on over 100 crystals, our DFT code's and VASP's mean charges of an element differed by 0.01 e in the median, and by about 0.3 e at most, in perchlorates, where our DFT code's match a calculation with all the electrons."}, "notes": ["A Bader charge is not an oxidation state: in a salt it's usually smaller, and in an alloy it also counts how the atoms share the space.", "Our own script averages the atoms' charges, and gives any maximum of the density on a bond between two like atoms of a non-metal or metalloid to those atoms.", "Electrons between the atoms, as in an electride, count as an atom's unless the density has a maximum there."], "caution": "The crystal's structure or ground state is in some doubt; see the notes after the results.", "values": {"mean_charges_e": {"Sr": 1.33, "Ca": 1.34, "Si": -1.67}, "mean_basin_volumes_Å3": {"Sr": 21.6, "Ca": 15.4, "Si": 39.2}}, "structure": {"cell": {"a": 8.206, "b": 8.024, "c": 7.75, "beta": 105.18}, "sites": [["Sr", "4e", 0.3011, 0.1755, 0.4133], ["Ca", "2a", 0, 0, 0], ["Ca", "4e", 0.2559, 0.6825, 0.2497], ["Si", "4e", 0.0031, 0.6065, 0.8936], ["Si", "4e", 0.4276, 0.5266, 0.611]], "relaxed_in": "r²SCAN", "starting_structure": "a calculated one from the Alexandria database"}, "ground_state": {"method": "r²SCAN", "program": "our DFT code", "energy_above_hull_meV_per_atom": 39, "magnetic_order": "ferromagnetic", "kind_of_order_is_decided_in_this_method": false}, "notes_on_the_results": {"notes": ["The remaining notes are on the crystal's structure and ground state.", "The magnetic order is undecided, since a rougher run with opposed spins, which are slight within the atomic spheres, ended near or below parallel spins and wasn't followed up. DFT often gives a metal weak moments that the real one lacks, so this one's may not be real."]}, "run_times": {"this_property": ["Our DFT code, r²SCAN single point with Bader charges (18 atoms, 180 k-points, spin-polarised): 96 s on 16 vCPUs (AMD EPYC)."]}}